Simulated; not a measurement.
{"material": "amorphous B₆₁Si₃₉ oxide", "family": "silicate glasses and oxynitrides", "design": {"base": "Si", "second": "B", "second_percent": 61, "third": null, "third_percent": 0, "fourth": null, "fourth_percent": 0, "nitrogen": 0}, "nominal_atomic_percent": {"B": 22.63, "O": 62.89, "Si": 14.47}, "method": "One cell of this glass, which learned potentials quenched from the melt and DFT then relaxed. One cell's values scatter about the glass's. Springs kept the hot anions from pairing. So fast a quench leaves more disorder than a real glass has, and the composition may really crystallise or unmix. VASP then calculated the cells in r²SCAN+rVV10 at one k-point, without spin. A cell counts as relaxed if no force is over 0.15 eV/Å. A learned potential proposes how the ions follow a strain or a field, and directions in which it slides are pinned. That can leave one cell's modulus a fifth too high. The moduli are Voigt's averages, an upper bound. Neighbours are counted within 1.32 times the cation's usual distance to its three nearest anions, and their means are over the cations. The mean bond length averages each kind of bond's median. The formation energy is from the elements' crystals and molecules, whose runs had their own cutoff and k-meshes, with no correction. The electrons' responses are plain r²SCAN's. The spectrum is of independent electrons on a finer mesh, with the empty bands raised by HSE06's shift. Tauc's line is fitted where α is 30,000 to 200,000 per cm, and no gap is given where it ends well below the cells' lowest transitions. The index is at 633 nm, from ε∞ in a finite field, with that spectrum's dispersion.", "check_against_measurements": {"summary": "Against measurements on dense films and bulk glasses of oxides and oxynitrides, this method's mean error, and its root-mean-square error in a change, were: density 1% low and 5% (45 cases); Young's modulus 18% low and 21% (29 cases); index 1% high and 3% (34 cases); dielectric constant κ 3% low and 37% (76 cases); Tauc gap 13% low and 23% (31 cases, and 1 with no value). Over amorphous materials of all sorts, they were 1% high and 2% for 50 bond lengths, and 1% high and 13% for 53 coordination numbers. No formation energy or thermal conductivity was compared.", "properties": {"density": {"bar": "met", "least_change_taken_as_resolved": "12%"}, "Young's modulus": {"bar": "missed, with an error in a change of 21% (23% among films), against a bar of 11% and 64% for predicting no change", "least_change_taken_as_resolved": "26%"}, "refractive index": {"bar": "missed, with an error in a change of 4.1% among films, against a bar of 3.5% and 19% for predicting no change", "least_change_taken_as_resolved": "7%"}, "dielectric constant κ": {"bar": "missed, with an error in a change of 37% (45% among films), against a bar of 15% and 90% for predicting no change", "least_change_taken_as_resolved": "57%"}, "Tauc gap": {"bar": "missed, with an error in a change of 23%, against a bar of 9% and 39% for predicting no change", "least_change_taken_as_resolved": "26%"}, "mean bond length": {"bar": "missed, with an error in a change of 2.7% among films, against a bar of 2% and 22% for predicting no change", "least_change_taken_as_resolved": "4%"}, "mean coordination number": {"bar": "missed, with an error in a change of 13% (15% among films), against a bar of 10% and 69% for predicting no change", "least_change_taken_as_resolved": "17%"}}}, "atoms_in_the_cell": {"B": 22, "O": 61, "Si": 14}, "density_g_per_cm3": 1.987, "youngs_modulus_gpa": 43.402, "mean_coordination": 3.389, "mean_bond_length_angstrom": 1.483, "formation_energy_ev_per_atom": -2.722, "bulk_modulus_gpa": 26.108, "shear_modulus_gpa": 17.745, "failures": [], "structure_from_the_learned_potential": {"cubic_cell_side_angstrom": 11.127, "positions_angstrom": {"B": [[9.973, 1.972, 4.625], [5.597, 3.88, 3.307], [1.039, 8.912, 9.863], [2.87, 2.622, 8.979], [7.114, 7.304, 0.709], [0.162, 1.649, 0.638], [8.93, 2.228, 8.735], [5.776, 3.656, 5.707], [9.098, 4.151, 3.651], [10.532, 10.611, 10.616], [10.854, 7.18, 3.577], [3.288, 6.313, 9.523], [2.47, 2.072, 0.196], [2.31, 5.989, 5.86], [9.505, 8.962, 7.573], [7.901, 5.118, 5.775], [5.075, 5.859, 11.103], [4.357, 0.619, 9.151], [8.775, 4.601, 9.704], [4.744, 6.333, 3.281], [8.984, 8.056, 2.037], [3.42, 9.47, 9.074]], "O": [[8.076, 7.101, 1.674], [8.557, 5.011, 4.572], [0.302, 7.805, 10.211], [2.054, 5.856, 9.855], [5.528, 5.245, 3.418], [3.34, 10.829, 9.145], [5.639, 0.27, 9.422], [5.376, 7.758, 6.496], [8.409, 8.309, 8.041], [8.027, 1.384, 9.29], [1.496, 1.418, 0.882], [6.396, 6.77, 8.573], [3.816, 9.428, 5.127], [8.687, 5.899, 9.278], [8.856, 4.34, 11.045], [0.02, 5.433, 0.417], [4.716, 3.465, 6.537], [4.213, 6.712, 10.49], [2.472, 3.364, 7.923], [6.846, 4.343, 6.185], [10.452, 0.679, 0.156], [6.203, 6.298, 0.596], [0.212, 2.011, 4.435], [9.411, 1.101, 5.526], [10.772, 2.864, 0.955], [4.752, 4.525, 11.091], [9.967, 1.698, 8.022], [10.649, 8.246, 7.328], [9.562, 4.659, 2.463], [1.158, 6.428, 6.435], [3.732, 2.175, 0.695], [0.585, 10.184, 10.064], [1.252, 8.93, 5.468], [2.606, 2.062, 5.631], [6.24, 2.365, 10.933], [2.525, 4.665, 5.669], [5.613, 3.23, 2.134], [8.837, 3.595, 8.784], [9.168, 2.814, 3.931], [3.218, 6.878, 5.369], [1.859, 7.233, 0.986], [7.148, 8.452, 11.076], [3.753, 6.413, 8.229], [8.741, 9.384, 1.789], [8.285, 6.105, 6.641], [4.053, 1.923, 8.905], [2.393, 8.758, 3.048], [9.401, 9.859, 10.455], [4.579, 8.866, 8.694], [9.472, 10.308, 7.345], [0.973, 6.599, 3.405], [10.382, 7.392, 4.838], [5.19, 7.511, 3.853], [10.194, 7.658, 2.504], [5.736, 3.145, 4.437], [7.279, 11.104, 0.278], [1.938, 11.113, 4.251], [0.619, 0.49, 6.532], [2.117, 2.618, 10.109], [3.529, 6.278, 2.655], [2.309, 8.705, 9.354]], "Si": [[0.313, 7.744, 6.029], [4.433, 7.934, 5.22], [8.112, 9.733, 0.318], [5.031, 7.446, 8.051], [1.025, 6.527, 10.928], [3.102, 3.374, 6.429], [2.333, 9.571, 4.456], [1.352, 1.142, 5.222], [5.074, 3.09, 0.635], [2.207, 7.226, 2.538], [6.8, 1.023, 10.263], [7.955, 6.746, 8.1], [10.09, 4.321, 0.964], [10.156, 0.564, 6.88]]}}, "structure_relaxed_by_dft": {"cubic_cell_side_angstrom": 11.032, "positions_angstrom": {"B": [[9.892, 1.96, 4.576], [5.58, 3.835, 3.335], [0.972, 8.826, 9.671], [2.802, 2.643, 8.949], [6.994, 7.225, 0.762], [0.146, 1.594, 0.665], [8.852, 2.23, 8.641], [5.771, 3.611, 5.734], [9.028, 4.144, 3.646], [10.395, 10.51, 10.479], [10.79, 7.09, 3.543], [3.232, 6.238, 9.367], [2.442, 2.034, 0.251], [2.356, 5.96, 5.786], [9.437, 8.899, 7.555], [7.879, 5.09, 5.79], [4.958, 5.809, 11.023], [4.294, 0.623, 9.061], [8.679, 4.554, 9.664], [4.744, 6.29, 3.2], [8.897, 7.973, 2.048], [3.352, 9.38, 8.914]], "O": [[7.971, 7.018, 1.711], [8.507, 5.002, 4.574], [0.24, 7.73, 10.064], [1.996, 5.788, 9.697], [5.474, 5.192, 3.481], [3.278, 10.736, 9.034], [5.581, 0.275, 9.31], [5.398, 7.656, 6.377], [8.344, 8.261, 8.049], [7.972, 1.361, 9.195], [1.478, 1.328, 0.901], [6.335, 6.695, 8.519], [3.828, 9.388, 5.053], [8.61, 5.874, 9.312], [8.745, 4.216, 10.99], [11.025, 5.358, 0.368], [4.708, 3.427, 6.564], [4.145, 6.655, 10.34], [2.406, 3.372, 7.879], [6.837, 4.306, 6.216], [10.323, 0.657, 0.147], [6.055, 6.242, 0.675], [0.228, 2.04, 4.401], [9.345, 1.053, 5.452], [10.699, 2.813, 1.021], [4.632, 4.477, 11.014], [9.905, 1.732, 7.928], [10.575, 8.179, 7.29], [9.502, 4.654, 2.467], [1.224, 6.394, 6.408], [3.705, 2.123, 0.75], [0.522, 10.105, 9.862], [1.264, 8.876, 5.417], [2.63, 2.044, 5.599], [6.182, 2.371, 10.823], [2.581, 4.637, 5.593], [5.602, 3.216, 2.143], [8.723, 3.593, 8.701], [9.069, 2.804, 3.91], [3.231, 6.85, 5.23], [1.817, 7.177, 0.919], [7.026, 8.364, 11.018], [3.721, 6.32, 8.075], [8.645, 9.303, 1.798], [8.284, 6.066, 6.658], [3.976, 1.93, 8.865], [2.387, 8.676, 2.992], [9.271, 9.744, 10.354], [4.516, 8.789, 8.525], [9.406, 10.24, 7.325], [1.0, 6.501, 3.354], [10.327, 7.3, 4.81], [5.188, 7.5, 3.714], [10.12, 7.585, 2.483], [5.737, 3.095, 4.461], [7.185, 11.021, 0.293], [1.927, 0.008, 4.164], [0.649, 0.486, 6.474], [2.072, 2.645, 10.098], [3.548, 6.222, 2.532], [2.238, 8.606, 9.155]], "Si": [[0.343, 7.683, 5.996], [4.46, 7.895, 5.104], [8.001, 9.641, 0.334], [4.998, 7.363, 7.925], [0.977, 6.46, 10.777], [3.098, 3.359, 6.408], [2.339, 9.505, 4.39], [1.37, 1.152, 5.163], [5.028, 3.063, 0.66], [2.208, 7.148, 2.463], [6.737, 1.023, 10.162], [7.907, 6.699, 8.104], [9.997, 4.257, 0.978], [10.093, 0.567, 6.82]]}}, "run_times": ["melt and quench on the learned potential PET-MAD-S 1.6 (with VASP's single points, to correct its pressure), 6 runs (97 atoms): 5,304 to 7,384 s each on 4 vCPUs (AMD EPYC, Intel Xeon).", "r²SCAN+rVV10 relaxation in VASP, 6 runs (97 atoms): 301 to 951 s each on 16 vCPUs (AMD EPYC, Intel Xeon).", "r²SCAN response to a field in VASP, 4 runs (97 atoms): 730 to 1,485 s each on 16 vCPUs (AMD EPYC, Intel Xeon).", "r²SCAN+rVV10 force constants in VASP, 4 runs (97 atoms): 496 to 695 s each on 16 vCPUs (AMD EPYC).", "r²SCAN+rVV10 elastic constants in VASP, 5 runs (97 atoms): 754 to 1,150 s each on 16 vCPUs (AMD EPYC, Intel Xeon).", "HSE06 levels in VASP, 4 runs (97 atoms): 75 to 138 s each on 16 vCPUs (AMD EPYC, Intel Xeon).", "r²SCAN optical spectrum in VASP, 4 runs (97 atoms): 345 to 679 s each on 16 vCPUs (AMD EPYC, Intel Xeon).", "r²SCAN response to a field in VASP (again, by damped steps, as the Born charges had missed their sum rule), 3 runs (97 atoms): 913 to 1,903 s each on 16 vCPUs (AMD EPYC, Intel Xeon).", "r²SCAN+rVV10 elastic constants in VASP, with no result: 656 s on 16 vCPUs (AMD EPYC)."]}